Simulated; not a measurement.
{"formula": "V4O7F5", "space_group": "P1", "property": "band gap", "method": {"name": "HSE06, without phonons or spin–orbit coupling", "program": "dft", "known_error": "In our tests on seven magnetic oxides of Ti or V, HSE06's gap was 0.9 to 2.2 eV wider than the measured one."}, "notes": ["Whether the gap is direct is judged in the zone of the magnetic cell, which is twice as large as the crystal's primitive cell and folds its bands.", "Excitations within a partly filled d shell can absorb light far below this gap.", "The remaining notes are on the crystal's structure and ground state.", "r²SCAN+U can choose the wrong magnetic order, or give one to a crystal that really has none.", "A U can give moments to a compound with one d electron that really has none, as it does the metal SrVO₃, and VO₂, whose ions really pair."], "caution": "The crystal's structure or ground state is in some doubt; see the notes after the results.", "structure": {"cell": {"a": 5.091, "b": 5.256, "c": 8.729, "alpha": 73.72, "beta": 89.47, "gamma": 61.03}, "sites": [["V", "1a", 0, 0, 0], ["V", "1a", 0.1952, 0.4976, 0.7478], ["V", "1a", 0.5177, 0.9959, 0.5021], ["V", "1a", 0.771, 0.4743, 0.2517], ["O", "1a", 0.047, 0.6886, 0.873], ["O", "1a", 0.0916, 0.1857, 0.8403], ["O", "1a", 0.4696, 0.18, 0.6319], ["O", "1a", 0.5851, 0.1933, 0.3425], ["O", "1a", 0.9164, 0.6867, 0.1732], ["O", "1a", 0.9252, 0.6857, 0.5861], ["O", "1a", 0.9575, 0.1927, 0.1254], ["F", "1a", 0.0856, 0.1818, 0.4356], ["F", "1a", 0.4104, 0.6896, 0.0861], ["F", "1a", 0.4362, 0.6675, 0.6795], ["F", "1a", 0.5273, 0.6989, 0.3853], ["F", "1a", 0.5924, 0.1772, 0.9278]], "relaxed_in": "r²SCAN+U (U = 1 eV on V)", "starting_structure": "a calculated one from the Materials Project"}, "values": {"band_gap_eV": 2.83, "gap_type": "direct", "least_direct_gap_eV": 2.83, "sizes_of_the_largest_moments_within_atomic_spheres_μB": {"V": 0.72, "O": 0.11}}, "ground_state": {"method": "r²SCAN+U", "program": "dft", "energy_above_hull_meV_per_atom": 17, "band_gap_eV": 1.41, "magnetic_order": "antiferromagnetic"}, "notes_on_the_results": {"notes": ["The remaining notes are on the crystal's structure and ground state.", "Another structure of this formula, one from the Materials Project in space group P1 too but with its atoms arranged differently, lies 6 meV per atom below the crystal."]}, "run_times": {"this_property": ["HSE06 single point with band energies (32 atoms, 16 k-points, bands at 4 k-points, spin-polarised): 51 s on 16 vCPUs (AMD EPYC)."]}}